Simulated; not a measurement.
{"series": "Zr through openings in monolayer 1H-MoTe₂", "what_changes": "the opening", "about": "These values are gathered from the members' own records, and the series may have further members that aren't given here. A pair of members is compared in the methods that have both. The methods disagree on it if two put it in opposite orders, each by more than any stated margin, and it's otherwise too close to tell if one is within that margin. Signs are counted likewise. A percentage is null where the mean size is within the margin. Agreement between methods doesn't show that they're right.", "quantities": [{"quantity": "the barrier for one neutral atom to pass through, from where it lands on the upper face (0 where it falls into the opening; a low one can hide a deep trap, as it leaves out the energy to get away), in eV", "methods_and_checks": ["Plane-wave PAW DFT in our DFT code, on a neutral, free-standing sheet. r²SCAN+rVV10 (in TaS₂ and NbS₂, rev-vdW-DF2) relaxed the minima and paths, which the learned potential PET-MAD-S 1.6 proposed, and the other functionals are single points at its structures. The barriers are unchecked, as we found no measured one for a metal's passage through a known opening. Against related measurements, mostly on supported sheets or bulk crystals, r²SCAN+rVV10 missed two of our marks. Taking a top under the free atom's energy plus 0.3 eV as passable, it gave 4 of 5 reported outcomes (3 of them inferred with DFT's help), but not the only one that was blocked, Au at bilayer silica. For K on graphene it gave a binding 46% (0.46 eV) stronger, and a height just over 7% lower, than those on graphite, against marks of 25% and 7%. It met our marks on 6 bond lengths in graphene's holes (1.2% off on average; 4 are EXAFS fits of N-doped carbon powders) and on adatoms' sites and magnetism (5 of 6 right, but not Co's site). The search can miss a lower path or minimum. A second one, with other random starts and twice the effort, moved 5 of 58 random cases' barriers by over 0.1 eV: one down by 0.4 eV (53%), and four up by 8 to 14%. Another learned potential led DFT to a barrier over 0.1 eV lower in 2 of 27 (by 4 to 5%), and to such a deeper minimum in 1 of 28 (by 7% of its binding). Cells about twice as large moved 10 barriers by 0.05 eV on average (1.5% of their mean, but 45% of the smallest), and their binding energies by up to 7%, though the cases that depend most on the k-mesh weren't among them. In 4 cases VASP, on the same structures, differed by up to 0.02 eV in the barrier (at most 8%) and up to 0.13 eV in the binding energy (29% of that one)."], "members": [{"member": "O in place of one Te of the upper face", "note": "A trap lies on the path, out of which the atom has to climb about 4.3 eV in r²SCAN+rVV10, more than the barrier from above. On the way from below the atom meets a trap, out of which it has to climb about 2.3 eV in r²SCAN+rVV10, more than the barrier from that side. In r²SCAN+rVV10 the cell's moment is 2 μB at the upper landing and 0 at the top, so the barrier assumes that the spin changes freely on the way.", "r²SCAN+rVV10": 2.25, "HSE06+rVV10": 2.47, "rev-vdW-DF2": 2.13, "RPBE": 1.89}, {"member": "no defect", "note": "A trap lies on the path, out of which the atom has to climb about 3.8 eV in r²SCAN+rVV10, more than the barrier from above. In r²SCAN+rVV10 the cell's moment is 4 μB at the upper landing and 2 at the top, so the barrier assumes that the spin changes freely on the way. The top is a crossing of two electronic states, and not a smooth saddle. Other functionals would put that crossing elsewhere, so their single points there are probably too low.", "r²SCAN+rVV10": 0.5, "HSE06+rVV10": 0.39, "rev-vdW-DF2": 0.28, "RPBE": 0.47}, {"member": "one Mo vacancy", "note": "A trap lies on the path, out of which the atom has to climb about 6.4 eV in r²SCAN+rVV10, more than the barrier from above. In r²SCAN+rVV10 the opening holds the atom 8.7 eV more tightly than the perfect sheet does, so getting away costs more than passing.", "r²SCAN+rVV10": 0.37, "HSE06+rVV10": 0.2, "rev-vdW-DF2": 0.67, "RPBE": 0.65}, {"member": "one Te vacancy in the upper face", "note": "On the way from below the atom meets a trap, out of which it has to climb about 2.0 eV in r²SCAN+rVV10, more than the barrier from that side. In r²SCAN+rVV10 the opening holds the atom 4.6 eV more tightly than the perfect sheet does, so getting away costs more than passing.", "r²SCAN+rVV10": 4.25, "HSE06+rVV10": 4.13, "rev-vdW-DF2": 4.73, "RPBE": 4.4}, {"member": "two Te vacancies, one in each face and as close as they can be", "note": "A trap lies on the path, out of which the atom has to climb about 1.2 eV in r²SCAN+rVV10, more than the barrier from above. In r²SCAN+rVV10 the opening holds the atom 4.0 eV more tightly than the perfect sheet does, so getting away costs more than passing.", "r²SCAN+rVV10": 0.9, "HSE06+rVV10": 0.83, "rev-vdW-DF2": 0.91, "RPBE": 0.91}], "agreement": {"margin": 0.1, "all methods": {"on_each_member's_sign": {"agree": 5, "disagree": 0}, "on_each_pair's_order": {"agree": 9, "disagree": 1}}, "HSE06+rVV10 against r²SCAN+rVV10": {"on_each_member's_sign": {"agree": 5, "disagree": 0}, "on_each_pair's_order": {"agree": 10, "disagree": 0}, "mean_difference": -0.05, "mean_absolute_difference_as_percent_of_the_mean_size": 8.3, "mean_absolute_difference_in_changes_between_members_as_percent_of_their_mean_size": 8.7}, "rev-vdW-DF2 against r²SCAN+rVV10": {"on_each_member's_sign": {"agree": 5, "disagree": 0}, "on_each_pair's_order": {"agree": 9, "disagree": 1}, "mean_difference": 0.09, "mean_absolute_difference_as_percent_of_the_mean_size": 13.7, "mean_absolute_difference_in_changes_between_members_as_percent_of_their_mean_size": 19.1}, "RPBE against r²SCAN+rVV10": {"on_each_member's_sign": {"agree": 5, "disagree": 0}, "on_each_pair's_order": {"agree": 9, "disagree": 1}, "mean_difference": 0.01, "mean_absolute_difference_as_percent_of_the_mean_size": 10.0, "mean_absolute_difference_in_changes_between_members_as_percent_of_their_mean_size": 15.4}}}, {"quantity": "the atom's binding energy in the deepest minimum that was found at the opening with the sheet's atoms in their places, from the free atom (positive where it binds), in eV", "methods_and_checks": ["Plane-wave PAW DFT in our DFT code, on a neutral, free-standing sheet. r²SCAN+rVV10 (in TaS₂ and NbS₂, rev-vdW-DF2) relaxed the minima and paths, which the learned potential PET-MAD-S 1.6 proposed, and the other functionals are single points at its structures. The barriers are unchecked, as we found no measured one for a metal's passage through a known opening. Against related measurements, mostly on supported sheets or bulk crystals, r²SCAN+rVV10 missed two of our marks. Taking a top under the free atom's energy plus 0.3 eV as passable, it gave 4 of 5 reported outcomes (3 of them inferred with DFT's help), but not the only one that was blocked, Au at bilayer silica. For K on graphene it gave a binding 46% (0.46 eV) stronger, and a height just over 7% lower, than those on graphite, against marks of 25% and 7%. It met our marks on 6 bond lengths in graphene's holes (1.2% off on average; 4 are EXAFS fits of N-doped carbon powders) and on adatoms' sites and magnetism (5 of 6 right, but not Co's site). The search can miss a lower path or minimum. A second one, with other random starts and twice the effort, moved 5 of 58 random cases' barriers by over 0.1 eV: one down by 0.4 eV (53%), and four up by 8 to 14%. Another learned potential led DFT to a barrier over 0.1 eV lower in 2 of 27 (by 4 to 5%), and to such a deeper minimum in 1 of 28 (by 7% of its binding). Cells about twice as large moved 10 barriers by 0.05 eV on average (1.5% of their mean, but 45% of the smallest), and their binding energies by up to 7%, though the cases that depend most on the k-mesh weren't among them. In 4 cases VASP, on the same structures, differed by up to 0.02 eV in the barrier (at most 8%) and up to 0.13 eV in the binding energy (29% of that one)."], "members": [{"member": "O in place of one Te of the upper face", "note": "In its deepest minimum the guest has taken the site of one Mo, which it has pushed 2.2 Å away. That minimum still counts, as that atom keeps at least half of its bonds.", "r²SCAN+rVV10": 6.29, "HSE06+rVV10": 7.33, "rev-vdW-DF2": 6.45, "RPBE": 5.46}, {"member": "no defect", "note": "In its deepest minimum the guest has taken the site of one Mo, which it has pushed 2.0 Å away. That minimum still counts, as that atom keeps at least half of its bonds. The top is a crossing of two electronic states, and not a smooth saddle. Other functionals would put that crossing elsewhere, so their single points there are probably too low.", "r²SCAN+rVV10": 5.41, "HSE06+rVV10": 6.34, "rev-vdW-DF2": 5.65, "RPBE": 4.68}, {"member": "one Mo vacancy", "r²SCAN+rVV10": 10.9, "HSE06+rVV10": 11.56, "rev-vdW-DF2": 10.98, "RPBE": 10.13}, {"member": "one Te vacancy in the upper face", "r²SCAN+rVV10": 6.86, "HSE06+rVV10": 7.43, "rev-vdW-DF2": 7.11, "RPBE": 6.2}, {"member": "two Te vacancies, one in each face and as close as they can be", "note": "In its deepest minimum the guest has taken the site of one Mo, which it has pushed 2.2 Å away. That minimum still counts, as that atom keeps at least half of its bonds.", "r²SCAN+rVV10": 6.26, "HSE06+rVV10": 7.36, "rev-vdW-DF2": 6.31, "RPBE": 5.35}], "agreement": {"margin": 0.1, "all methods": {"on_each_member's_sign": {"agree": 5, "disagree": 0}, "on_each_pair's_order": {"agree": 7, "disagree": 0, "too_close_to_tell": 3}}, "HSE06+rVV10 against r²SCAN+rVV10": {"on_each_member's_sign": {"agree": 5, "disagree": 0}, "on_each_pair's_order": {"agree": 7, "disagree": 0, "too_close_to_tell": 3}, "mean_difference": 0.86, "mean_absolute_difference_as_percent_of_the_mean_size": 12.0, "mean_absolute_difference_in_changes_between_members_as_percent_of_their_mean_size": 12.4}, "rev-vdW-DF2 against r²SCAN+rVV10": {"on_each_member's_sign": {"agree": 5, "disagree": 0}, "on_each_pair's_order": {"agree": 9, "disagree": 0, "too_close_to_tell": 1}, "mean_difference": 0.156, "mean_absolute_difference_as_percent_of_the_mean_size": 2.2, "mean_absolute_difference_in_changes_between_members_as_percent_of_their_mean_size": 4.8}, "RPBE against r²SCAN+rVV10": {"on_each_member's_sign": {"agree": 5, "disagree": 0}, "on_each_pair's_order": {"agree": 9, "disagree": 0, "too_close_to_tell": 1}, "mean_difference": -0.78, "mean_absolute_difference_as_percent_of_the_mean_size": 10.9, "mean_absolute_difference_in_changes_between_members_as_percent_of_their_mean_size": 5.2}}}]}